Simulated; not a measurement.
{"formula": "Ta2Ru", "space_group": "I4/mmm", "property": "magnetic ground state among collinear orders", "method": {"name": "r²SCAN", "program": "dft", "known_error": "On metals with no moment on V to Ni or in an f shell in our tests, it told rightly whether a magnet has a net moment or is an antiferromagnet in 4 of 7, gave moments to 7 of 18 that have no magnetic order, and made weak magnets' moments several times too large. Its competing phases and elements may have used any of our builds. Put on one zero, their energies agreed within 0.13 meV per atom in nine of ten, but about one magnetic run in fifty ended in another state."}, "notes": ["The moments are spins alone, and a site's is that within a sphere whose radius is about 0.4 of its atom's shortest bond.", "The values with spin–orbit coupling rest on a further run, with no atom moved and the spins started along c. All the others leave it out.", "The polarisation is averaged over about 0.1 eV."], "caution": "Some of these results are doubtful; see the notes after them.", "values": {"magnetic_order": "ferromagnetic", "kind_of_order_is_decided_in_this_method": true, "net_moment_μB_per_formula_unit": 0.2, "magnetisation_T": 0.048, "site_moments_μB": {"Ru": 0.23}, "spin_polarisation_at_fermi_level_percent": 42, "with_spin_orbit": {"sizes_of_spin_moments_μB": {"Ru": 0.23}, "net_spin_moment_μB_per_formula_unit": 0.21}, "without_it_on_the_same_k_points": {"sizes_of_spin_moments_μB": {"Ru": 0.26}, "net_spin_moment_μB_per_formula_unit": 0.23}, "list_of_orders": [{"order": "parallel spins", "energy_meV_per_magnetic_atom": 0}, {"order": "no moments", "energy_meV_per_magnetic_atom": 6.1}]}, "structure": {"cell": {"a": 3.184, "c": 9.752}, "sites": [["Ta", "4e", 0, 0, 0.3375], ["Ru", "2a", 0, 0, 0]], "relaxed_in": "r²SCAN", "starting_structure": "a calculated one from the Alexandria database"}, "ground_state": {"method": "r²SCAN", "program": "dft", "energy_above_hull_meV_per_atom": 15}, "notes_on_the_results": {"notes": ["By their coarse meshes of k-points, the list's energies can be several meV off.", "DFT often gives a metal weak moments that the real one lacks, so this one's may not be real.", "This is the lowest state found from five collinear starts. The list's distances and energies, per Ru, are from rougher runs with fewer k-points, on the structure relaxed from parallel spins. With the two compared states relaxed and with the full k-points, the best other state lies 5.9 meV per Ru higher."]}}